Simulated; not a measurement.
{"formula": "Rb2SnSi3O9", "space_group": "P6_3/m", "property": "band gap under pressure", "method": {"name": "r²SCAN, from cells of slightly less and more volume with the shape and atoms relaxed, at 0 K", "program": "dft", "known_error": "In our tests of r²SCAN on nine mostly stiff crystals without moments, the gap's dE/d ln V was on average 1.0 eV from the measured one and its dE/dP 7 meV per GPa, though a soft crystal's error per GPa can be many times that."}, "notes": ["The slopes leave out spin–orbit coupling, which can change them.", "The remaining notes are on the crystal's structure and ground state.", "The gap in r²SCAN is typically 20 to 30% too narrow, by our tests."], "structure": {"cell": {"a": 7.002, "c": 10.079}, "sites": [["Rb", "4f", "1/3", "2/3", 0.0595], ["Sn", "2b", 0, 0, 0], ["Si", "6h", 0.3834, 0.1369, 0.25], ["O", "6h", 0.4959, 0.4073, 0.25], ["O", "12i", 0.0322, 0.7769, 0.6141]], "relaxed_in": "r²SCAN", "starting_structure": "a measured one from the Crystallography Open Database"}, "values": {"gap_slope_with_pressure_meV_per_GPa": 84.3, "gap_slope_with_log_volume_eV": -6.67, "least_direct_gap_slope_with_log_volume_eV": -5.93, "hydrostatic_bulk_modulus_GPa": 79.1}, "ground_state": {"method": "r²SCAN", "program": "dft", "energy_above_hull_meV_per_atom": 0, "band_gap_eV": 4.86, "band_gap_with_spin_orbit_eV": 4.86, "magnetic_order": "none"}, "notes_on_the_results": {"notes": ["With 2% less and more volume (steps of 0.02 in ln V), and the shape and atoms relaxed, the pressure changes by +1.67 and −1.49 GPa, which is a bulk modulus of 79.1 GPa. Each 1% of volume changes a by 0.40% and c by 0.20%.", "The r²SCAN gap changes by +134 meV when squeezed and by −133 meV when stretched, so dE/d ln V is −6.67 eV and dE/dP is 84.3 meV per GPa.", "The least direct gap changes by +120 meV when squeezed and by −117 meV when stretched, so its dE/d ln V is −5.93 eV and its dE/dP is 75.0 meV per GPa."]}, "run_times": {"this_property": ["r²SCAN relaxation in a fixed cell, 5 runs (30 atoms, 108 k-points): from 11 s (2 steps) to 26 s (6 steps) on 16 vCPUs, summing to 86 s.", "r²SCAN single point with band energies, 3 runs (30 atoms, 48 k-points): from 8 s (bands at 29 k-points) to 11 s (bands at 43 k-points) on 16 vCPUs, summing to 28 s.", "Together these used 30 vCPU-minutes."]}}